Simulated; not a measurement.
{"formula": "BaGe2Br6", "space_group": "C2/m", "property": "orbital make-up of the electronic states", "method": {"name": "r²SCAN+rVV10, with Löwdin's projections of the states", "program": "our DFT code", "known_error": "In our tests on 61 crystals, our DFT code and VASP agreed within 0.05 eV on a centre and 1 point on a share nine times in ten, but another choice of orbitals often changes a share by 10 to 60% of itself, and typically moves a centre by 0.1 eV, or by 0.3 for an early metal's d and 0.7 for a metal's p."}, "notes": ["Our DFT code projects the states on free atoms' orbitals, made orthogonal by Löwdin's method, and our own script averages over energy, so counts and shares are approximate.", "A shell's centre is the mean energy of the middle 80% of its filled states, over all its element's atoms, and its marks are the means around their 10% and 90% points. Its count includes its share of the bonds, so a formally empty shell has one too.", "Energies are from the valence-band top, and states are counted down to −17 eV. A shell may have gaps between its marks, so its centre is a mean and needn't be a level. Weight in a distant band can pull a mark far out, and the centre too.", "The shares of the highest filled and the lowest empty state are means over any states that are degenerate with them. Those within 0.3 eV can differ, since a flatter band nearby can outweigh that state.", "The rest of the states lies in shells that aren't named, such as most elements' outer s, or in no orbital, as between the atoms. Most metals' empty p shells aren't projected on, so their neighbours' counts and shares take in part of that weight.", "The empty d shell of Ba is projected on for the shares, and not for the counts.", "The d shell of Ba is wide enough to take in part of the neighbours' states, so its weight in the filled states can be too high.", "These states are calculated without spin–orbit coupling, which would split Ba 5p and Br 4p.", "The remaining notes are on the crystal's structure and ground state.", "The gap of a halide in r²SCAN+rVV10 is typically 25 to 35% too narrow, by our tests."], "structure": {"cell": {"a": 12.714, "b": 5.544, "c": 10.123, "beta": 122.12}, "sites": [["Ba", "2a", 0, 0, 0], ["Ge", "4i", 0.2018, 0, 0.6749], ["Br", "4i", 0.01, 0, 0.6835], ["Br", "4i", 0.2807, 0, 0.3304], ["Br", "4i", 0.3435, 0, 0.9761]], "relaxed_in": "r²SCAN+rVV10", "starting_structure": "a calculated one from the Alexandria database"}, "values": {"filled_shells": {"Ba 5p": {"electrons_per_atom": 6.0, "centre_eV": -12.48, "lower_mark_eV": -12.8, "upper_mark_eV": -12.4}, "Ge 4s": {"electrons_per_atom": 1.9, "centre_eV": -6.38, "lower_mark_eV": -10.0, "upper_mark_eV": -0.7}, "Ge 4p": {"electrons_per_atom": 1.7, "centre_eV": null, "lower_mark_eV": null, "upper_mark_eV": -1.3}, "Br 4p": {"electrons_per_atom": 5.4, "centre_eV": -2.39, "lower_mark_eV": -4.3, "upper_mark_eV": -1.3}}, "shares_within_0.3_eV_of_the_valence_band_top_percent": {"Br 4p": 61, "Ge 4s": 26, "Ge 4p": 10, "Ba 5d": 1, "the rest": 1}, "shares_within_0.3_eV_of_the_conduction_band_bottom_percent": {"Ge 4p": 77, "Br 4p": 7, "Ba 5d": 3, "Ge 4s": 1, "the rest": 12}, "shares_of_the_highest_filled_state_percent": {"Br 4p": 63, "Ge 4s": 27, "Ge 4p": 9, "the rest": 1}, "shares_of_the_lowest_empty_state_percent": {"Ge 4p": 80, "Br 4p": 5, "Ba 5d": 3, "the rest": 12}}, "ground_state": {"method": "r²SCAN+rVV10", "program": "our DFT code", "energy_above_hull_meV_per_atom": 46, "magnetic_order": "none"}, "notes_on_the_results": {"notes": ["Part of Ge 4p lies far down, among the s bands, which pull its lower mark down to −14.2 eV, and can pull its centre too, which comes out at −4.32 eV, so neither is given as a value.", "The highest energy at which Ba 5p holds most of the states is −12.35 eV, and the next band begins 4.15 eV above that."]}, "run_times": {"this_property": ["Our DFT code, r²SCAN+rVV10 single point with density of states, 2 runs (9 atoms, 5×5×5 k-mesh, 11×11×11 k-mesh for the density of states): 40 to 66 s each on 16 vCPUs (Intel Xeon).", "Of these, the runs added for the analysis of the shells (methods run: r²SCAN+rVV10) used 11 vCPU-minutes.", "Of these, the runs added for the analysis of the band edges (methods run: r²SCAN+rVV10) used 18 vCPU-minutes.", "A calculation may also rest on runs that weren't added for it."]}}